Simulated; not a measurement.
{"formula": "LaCe2Pd4Si4", "space_group": "Immm", "property": "Bader charges", "method": {"name": "r²SCAN, with Bader's analysis of the density", "program": "our DFT code", "known_error": "In our tests on over 100 crystals, our DFT code's and VASP's mean charges of an element differed by 0.01 e in the median, and by about 0.3 e at most, in perchlorates, where our DFT code's match a calculation with all the electrons."}, "notes": ["Sites are numbered by element in the order of the structure's list, and are given only where an element's atoms differ by 0.05 e or more.", "A Bader charge is not an oxidation state: in a salt it's usually smaller, and in an alloy it also counts how the atoms share the space.", "Our own script averages the atoms' charges, and gives any maximum of the density on a bond between two like atoms of a non-metal or metalloid to those atoms.", "Electrons between the atoms, as in an electride, count as an atom's unless the density has a maximum there.", "The remaining notes are on the crystal's structure and ground state.", "r²SCAN leaves the 4f electron of trivalent Ce at the Fermi level, which can make an insulator a metal. A partly filled 4f shell has several states in r²SCAN, and a calculation can end in one that is up to 0.1 eV per atom above the lowest.", "r²SCAN can give a metal moments that are too large, or that the real one lacks, and can choose the wrong order."], "values": {"mean_charges_e": {"La": 1.57, "Ce": 1.6, "Pd": -0.98, "Si": -0.21}, "charges_of_unlike_sites_e": {"Pd1": -0.84, "Pd2": -1.13, "Si1": -0.61, "Si2": 0.2}, "mean_basin_volumes_Å3": {"La": 21.7, "Ce": 20.6, "Pd": 21.3, "Si": 18.2}}, "structure": {"cell": {"a": 4.232, "b": 4.275, "c": 24.431}, "sites": [["La", "2a", 0, 0, 0], ["Ce", "4j", 0.5, 0, 0.353], ["Pd", "4i", 0, 0, 0.2485], ["Pd", "4j", 0.5, 0, 0.0994], ["Si", "4i", 0, 0, 0.4503], ["Si", "4j", 0.5, 0, 0.1984]], "relaxed_in": "r²SCAN", "starting_structure": "a calculated one from the Open Quantum Materials Database"}, "ground_state": {"method": "r²SCAN", "program": "our DFT code", "energy_above_hull_meV_per_atom": 0, "magnetic_order": "antiferromagnetic"}, "run_times": {"this_property": ["Our DFT code, r²SCAN single point with Bader charges (22 atoms, 200 k-points, spin-polarised): 4.8 min on 16 vCPUs (Intel Xeon)."]}}